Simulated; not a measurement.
{"formula": "NdSBr", "space_group": "P2_1/c", "property": "relaxed structure and formation energy", "method": {"name": "r²SCAN+rVV10", "program": "our DFT code", "known_error": "On compounds with a large volume per atom in our tests, it missed measured formation enthalpies by 0.06 eV per atom and volumes by 1.7% on average. Its competing phases and elements may have used any of our builds. Put on one zero, their energies agreed within 0.13 meV per atom in nine of ten, but about one magnetic run in fifty ended in another state."}, "notes": ["A learned potential took the relaxation's first steps, and DFT finished it. No distortion of lower symmetry was looked for, except any that an order of spins or orbitals brings, so the crystal may be unstable against one.", "The hull is built from a list of measured and predicted phases of these elements, in the same method. Most of those were relaxed by a learned potential and then loosely by DFT, which in a few left the potential's cell as it was.", "Nd is calculated as trivalent, with its 4f electrons held in the core, so their moment and levels are left out. Its PAW file is pslibrary's, regenerated with an added f projector that was set by agreement with VASP.", "Holding 4f in the core leaves false steps in formation energy from one lanthanide to the next. The energy above the hull mostly cancels these steps. A frozen 4f shell overstates the lanthanides' contraction. In our r²SCAN tests against measured cells, insulators' volumes were typically 2% too large with Pr or Nd and 1 to 2% too small with Dy to Tm, against 0.5% too large with Y, La or Lu.", "The gap in r²SCAN+rVV10 is usually too narrow, but the 4f levels that are left out, above all Pr's and Tb's, can really lie inside a wide gap, and make the real one narrower still."], "structure": {"cell": {"a": 6.948, "b": 7.085, "c": 6.921, "beta": 99.15}, "sites": [["Nd", "4e", 0.1824, 0.036, 0.289], ["S", "4e", 0.0553, 0.7402, 0.5076], ["Br", "4e", 0.4137, 0.1126, 0.7154]], "relaxed_in": "r²SCAN+rVV10", "before_relaxation": {"source": "a measured one from the Crystallography Open Database", "space_group": "P2_1/c", "cell": {"a": 6.94, "b": 7.05, "c": 6.91, "beta": 99.28}, "sites": [["Nd", "4e", 0.1823, 0.0353, 0.2894], ["S", "4e", 0.0543, 0.7396, 0.5083], ["Br", "4e", 0.4153, 0.116, 0.7128]]}}, "values": {"formation_energy_eV_per_atom": -2.32, "energy_above_hull_meV_per_atom": 0, "band_gap_eV": 2.91, "gap_is_direct": false, "least_direct_gap_eV": 2.98, "density_g_per_cm3": 5.06, "volume_Å3_per_atom": 28.03, "magnetic_order_without_4f_moments": "none", "dimensions_of_bonding": 3, "is_polar": false, "nearest_neighbours_Å": {"Nd–S": 2.8, "Nd–Br": 3.0}, "neighbours": {"Nd": "4 S (1 at 2.80, 1 at 2.81 and 2 at 2.82 Å) and 3 Br (1 at 3.00, 1 at 3.05 and 1 at 3.17 Å)", "S": "4 Nd (1 at 2.80, 1 at 2.81 and 2 at 2.82 Å)", "Br": "3 Nd (1 at 3.00, 1 at 3.05 and 1 at 3.17 Å)"}, "lowest_mixture_of_other_formulas": [{"formula": "Nd3S2Br5", "space_group": "Pnma", "share_of_atoms": 0.667, "formation_energy_eV_per_atom": -2.266, "structure_is_from": "the Materials Project"}, {"formula": "Nd2S3", "space_group": "Pnma", "share_of_atoms": 0.333, "formation_energy_eV_per_atom": -2.419, "structure_is_from": "the Materials Project"}], "energy_above_that_mixture_meV_per_atom": -4}, "measured": ["Measured at an unlisted temperature: a = 6.940 Å, b = 7.050 Å, c = 6.910 Å and β = 99.28° (Savigny et al., Acta Crystallographica B 29, 1532, 1973; COD 2107153). The relaxed volume is 0.8% larger. In the measured cell, the relaxed fractional coordinates put every atom within 0.04 Å of its measured place.", "Measured: density 5.1 g/cm³ (monoclinic, X-ray density).", "Measured: volume 27.81 Å³/atom (diffraction)."], "notes_on_the_results": {"notes": ["Through its 4 S and 3 Br, Nd shares edges with 7 Nd, and corners with 4 Nd.", "The formation energy is relative to double hcp Nd, orthorhombic S₈ and solid Br₂.", "Another structure of this formula, one built by analogy with a form of PrSBr, in space group Pbca, lies 1 meV per atom above the crystal, which counts as a tie, and has nearly the same volume.", "The relaxed crystal is itself among the listed phases, one from the Materials Project, and the Materials Project or the COD lists a sample in its space group.", "No moments survive from a start with parallel spins.", "The band gap is indirect, from a point near k = (0.4, 0.33, 0) to Γ. The least direct gap lies at Γ. Here k is in the reciprocal axes of the conventional cell."]}, "run_times": {"relaxation_and_ground_state": ["Our DFT code, r²SCAN+rVV10 single point, 2 runs (12 atoms): 14 s (36 k-points, spin-polarised) and 14 s (126 k-points) on 4 vCPUs.", "Our DFT code, r²SCAN+rVV10 relaxation (12 atoms, 36 k-points, 6 steps): 7 s on 16 vCPUs (AMD EPYC).", "Our DFT code, r²SCAN+rVV10 single point with band energies, 2 runs (12 atoms, 36 k-points): 19 s (bands at 50 k-points) and 24 s (bands at 89 k-points) on 4 vCPUs.", "Together these used 6.6 vCPU-minutes."]}}